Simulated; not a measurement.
{"material": "amorphous Hf₅₁Ti₂₅Al₂₄ oxide", "family": "amorphous high-κ oxides", "design": {"base": "Hf", "second": "Al", "second_percent": 24, "third": "Ti", "third_percent": 25, "fourth": null, "fourth_percent": 0, "nitrogen": 0}, "nominal_atomic_percent": {"Al": 8.33, "Hf": 17.71, "O": 65.28, "Ti": 8.68}, "method": "One cell of this glass, which learned potentials quenched from the melt and DFT then relaxed. One cell's values scatter about the glass's. Springs kept the hot anions from pairing. So fast a quench leaves more disorder than a real glass has, and the composition may really crystallise or unmix. VASP then calculated the cells in r²SCAN+rVV10 at one k-point, without spin. A cell counts as relaxed if no force is over 0.15 eV/Å. A learned potential proposes how the ions follow a strain or a field, and directions in which it slides are pinned. That can leave one cell's modulus a fifth too high. The moduli are Voigt's averages, an upper bound. Neighbours are counted within 1.32 times the cation's usual distance to its three nearest anions, and their means are over the cations. The mean bond length averages each kind of bond's median. The formation energy is from the elements' crystals and molecules, whose runs had their own cutoff and k-meshes, with no correction. The electrons' responses are plain r²SCAN's. The spectrum is of independent electrons on a finer mesh, with the empty bands raised by HSE06's shift. Tauc's line is fitted where α is 30,000 to 200,000 per cm, and no gap is given where it ends well below the cells' lowest transitions. The index is at 633 nm, from ε∞ in a finite field, with that spectrum's dispersion.", "check_against_measurements": {"summary": "Against measurements on dense films and bulk glasses of oxides and oxynitrides, this method's mean error, and its root-mean-square error in a change, were: density 1% low and 5% (45 cases); Young's modulus 18% low and 21% (29 cases); index 1% high and 3% (34 cases); dielectric constant κ 3% low and 37% (76 cases); Tauc gap 13% low and 23% (31 cases, and 1 with no value). Over amorphous materials of all sorts, they were 1% high and 2% for 50 bond lengths, and 1% high and 13% for 53 coordination numbers. No formation energy or thermal conductivity was compared.", "properties": {"density": {"bar": "met", "least_change_taken_as_resolved": "12%"}, "Young's modulus": {"bar": "missed, with an error in a change of 21% (23% among films), against a bar of 11% and 64% for predicting no change", "least_change_taken_as_resolved": "26%"}, "refractive index": {"bar": "missed, with an error in a change of 4.1% among films, against a bar of 3.5% and 19% for predicting no change", "least_change_taken_as_resolved": "7%"}, "dielectric constant κ": {"bar": "missed, with an error in a change of 37% (45% among films), against a bar of 15% and 90% for predicting no change", "least_change_taken_as_resolved": "57%"}, "Tauc gap": {"bar": "missed, with an error in a change of 23%, against a bar of 9% and 39% for predicting no change", "least_change_taken_as_resolved": "26%"}, "mean bond length": {"bar": "missed, with an error in a change of 2.7% among films, against a bar of 2% and 22% for predicting no change", "least_change_taken_as_resolved": "4%"}, "mean coordination number": {"bar": "missed, with an error in a change of 13% (15% among films), against a bar of 10% and 69% for predicting no change", "least_change_taken_as_resolved": "17%"}}}, "atoms_in_the_cell": {"Al": 8, "Hf": 18, "O": 66, "Ti": 9}, "density_g_per_cm3": 7.15, "mean_coordination": 6.029, "mean_bond_length_angstrom": 2.024, "formation_energy_ev_per_atom": -3.496, "static_dielectric_constant": 21.586, "refractive_index": 2.138, "tauc_gap_ev": 4.085, "electronic_dielectric_constant": 4.398, "hse06_gap_between_levels_at_gamma_ev": 4.255, "failures": ["It gave no elastic constants. They came out unstable, which this method's noise can cause."], "structure_from_the_learned_potential": {"cubic_cell_side_angstrom": 10.48, "positions_angstrom": {"Al": [[5.738, 5.092, 0.866], [0.569, 7.65, 8.983], [5.179, 9.465, 5.286], [8.965, 3.604, 2.582], [8.774, 9.694, 9.538], [5.295, 10.381, 2.389], [8.275, 6.967, 0.366], [3.453, 8.085, 3.075]], "Hf": [[7.704, 4.954, 5.189], [7.108, 0.612, 7.068], [6.876, 7.498, 3.059], [3.375, 5.375, 8.792], [2.35, 7.618, 5.93], [7.246, 1.828, 0.213], [10.262, 1.47, 5.482], [4.526, 0.15, 9.572], [3.024, 0.925, 4.434], [2.021, 0.09, 7.518], [7.071, 4.379, 8.571], [9.887, 6.871, 3.582], [6.6, 7.982, 8.376], [5.088, 3.5, 3.922], [9.328, 8.792, 6.057], [0.796, 5.098, 0.313], [0.899, 2.01, 2.397], [7.377, 1.175, 3.621]], "O": [[7.372, 6.238, 9.254], [1.909, 1.858, 0.602], [2.462, 10.251, 9.524], [3.24, 9.828, 5.896], [7.667, 2.649, 1.982], [6.496, 3.811, 10.434], [8.597, 5.142, 3.283], [3.759, 6.572, 7.079], [3.931, 1.229, 7.864], [4.863, 4.084, 2.011], [1.11, 0.702, 3.965], [5.073, 4.372, 8.341], [8.458, 3.046, 9.356], [8.186, 7.676, 4.711], [1.822, 1.679, 6.081], [4.94, 7.503, 2.249], [0.226, 10.238, 6.521], [4.774, 1.828, 0.25], [6.961, 6.234, 1.356], [0.243, 0.326, 1.539], [8.296, 9.368, 7.812], [5.308, 1.529, 3.245], [7.13, 3.133, 4.42], [8.539, 0.074, 5.108], [9.939, 7.175, 7.574], [6.041, 9.171, 6.804], [3.868, 2.579, 5.348], [2.959, 3.848, 7.386], [2.246, 7.07, 3.852], [2.434, 4.599, 1.675], [0.211, 3.377, 6.459], [0.165, 4.46, 8.782], [0.003, 9.208, 9.628], [10.278, 3.542, 1.389], [9.651, 5.679, 5.306], [0.698, 1.475, 8.663], [4.549, 6.049, 10.381], [1.731, 8.465, 7.647], [6.163, 5.881, 4.124], [5.923, 0.73, 5.462], [4.387, 7.797, 4.92], [6.543, 6.517, 6.764], [1.501, 5.677, 6.297], [3.766, 9.837, 3.347], [3.51, 4.907, 4.541], [1.85, 6.518, 9.538], [2.679, 8.032, 1.382], [6.243, 9.404, 3.686], [6.961, 0.358, 1.745], [9.478, 2.198, 3.659], [9.005, 0.795, 10.169], [8.716, 7.716, 2.15], [4.706, 9.708, 0.883], [4.831, 8.491, 9.195], [0.374, 8.07, 5.012], [2.952, 2.232, 2.787], [8.454, 4.492, 7.074], [6.519, 0.381, 9.11], [9.94, 6.588, 10.327], [5.581, 4.302, 5.886], [6.405, 2.469, 7.595], [7.679, 8.499, 10.144], [2.681, 3.936, 9.977], [0.544, 5.969, 2.256], [1.193, 3.766, 4.026], [8.886, 1.696, 7.038]], "Ti": [[3.416, 2.941, 0.926], [4.18, 7.868, 0.539], [5.05, 6.134, 5.799], [10.25, 5.405, 7.021], [4.665, 2.868, 7.158], [0.76, 0.406, 10.336], [2.073, 5.211, 3.286], [2.064, 3.707, 5.833], [9.909, 2.76, 8.278]]}}, "structure_relaxed_by_dft": {"cubic_cell_side_angstrom": 10.451, "positions_angstrom": {"Al": [[5.704, 5.146, 0.841], [0.493, 7.615, 9.001], [5.202, 9.38, 5.176], [9.032, 3.648, 2.491], [8.723, 9.779, 9.506], [5.349, 10.369, 2.374], [8.282, 7.002, 0.367], [3.474, 8.047, 3.13]], "Hf": [[7.736, 4.926, 5.092], [7.006, 0.604, 6.954], [6.911, 7.481, 3.023], [3.309, 5.349, 8.715], [2.302, 7.634, 5.945], [7.125, 1.942, 0.078], [10.198, 1.45, 5.495], [4.499, 0.133, 9.551], [3.071, 0.897, 4.567], [1.928, 0.029, 7.554], [6.97, 4.502, 8.442], [9.954, 6.881, 3.57], [6.604, 7.996, 8.351], [5.083, 3.438, 3.893], [9.232, 8.729, 6.083], [0.834, 5.075, 0.312], [1.008, 2.019, 2.442], [7.551, 1.245, 3.362]], "O": [[7.373, 6.282, 9.255], [2.053, 1.747, 0.677], [2.463, 10.118, 9.554], [3.016, 9.678, 5.911], [7.765, 2.693, 1.818], [6.34, 3.874, 10.303], [8.624, 5.167, 3.203], [3.725, 6.544, 7.027], [3.833, 1.192, 7.886], [4.925, 4.077, 2.003], [1.154, 0.713, 3.988], [4.988, 4.354, 8.236], [8.336, 3.22, 9.345], [8.204, 7.613, 4.68], [1.784, 1.627, 6.134], [4.928, 7.452, 2.236], [0.128, 10.206, 6.534], [4.854, 1.806, 0.245], [6.969, 6.236, 1.337], [0.133, 0.44, 1.542], [8.268, 9.4, 7.805], [5.482, 1.51, 3.245], [7.168, 3.109, 4.31], [8.41, 0.176, 5.085], [9.815, 7.13, 7.564], [6.203, 9.035, 6.614], [3.758, 2.675, 5.341], [2.892, 3.743, 7.436], [2.162, 7.08, 3.866], [2.472, 4.528, 1.712], [0.154, 3.304, 6.488], [0.138, 4.37, 8.785], [10.413, 9.213, 9.645], [10.365, 3.504, 1.349], [9.694, 5.609, 5.257], [0.756, 1.422, 8.71], [4.503, 6.058, 10.314], [1.623, 8.391, 7.686], [6.21, 5.917, 4.139], [5.432, 0.685, 5.643], [4.361, 7.755, 4.878], [6.462, 6.398, 6.869], [1.48, 5.59, 6.38], [3.867, 9.808, 3.443], [3.639, 5.018, 4.436], [1.84, 6.507, 9.525], [2.654, 8.032, 1.449], [6.313, 9.387, 3.631], [6.991, 0.383, 1.597], [9.522, 2.253, 3.612], [8.994, 0.992, 9.915], [8.761, 7.717, 2.131], [4.676, 9.683, 0.915], [4.824, 8.497, 9.148], [0.353, 8.056, 5.085], [3.1, 2.209, 2.854], [8.399, 4.493, 6.996], [6.477, 0.338, 9.006], [9.928, 6.57, 10.293], [5.624, 4.239, 5.816], [6.345, 2.444, 7.592], [7.673, 8.541, 10.131], [2.685, 3.914, 9.987], [0.593, 5.915, 2.239], [1.283, 3.725, 4.056], [8.818, 1.695, 7.078]], "Ti": [[3.481, 2.935, 0.938], [4.127, 7.858, 0.548], [5.017, 6.051, 5.756], [10.161, 5.338, 7.046], [4.6, 2.797, 7.128], [0.816, 0.388, 10.35], [2.135, 5.193, 3.309], [1.933, 3.658, 5.918], [9.779, 2.616, 8.414]]}}, "run_times": ["melt and quench on the learned potential PET-MAD-S 1.6 (with VASP's single points, to correct its pressure), 6 runs (101 to 103 atoms): 4,138 to 8,704 s each on 4 vCPUs (AMD EPYC, Intel Xeon).", "r²SCAN+rVV10 relaxation in VASP, 6 runs (101 to 103 atoms): 430 to 1,367 s each on 16 vCPUs (AMD EPYC).", "r²SCAN response to a field in VASP, 4 runs (101 to 103 atoms): 898 to 1,822 s each on 16 vCPUs (AMD EPYC, Intel Xeon).", "r²SCAN+rVV10 force constants in VASP, 4 runs (101 to 103 atoms): 430 to 1,225 s each on 16 vCPUs (AMD EPYC, Intel Xeon).", "r²SCAN+rVV10 elastic constants in VASP, 5 runs (101 to 103 atoms): 969 to 1,573 s each on 16 vCPUs (AMD EPYC, Intel Xeon).", "HSE06 levels in VASP, 4 runs (101 to 103 atoms): 158 to 269 s each on 16 vCPUs (AMD EPYC, Intel Xeon).", "r²SCAN optical spectrum in VASP, 4 runs (101 to 103 atoms): 583 to 1,391 s each on 16 vCPUs (AMD EPYC, Intel Xeon).", "r²SCAN+rVV10 elastic constants in VASP, with no result: 1,074 s on 16 vCPUs (Intel Xeon)."]}